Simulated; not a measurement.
{"material": "amorphous Zr₅₁La₂₀Ta₁₉Cu₁₀", "nominal_atomic_percent": {"Cu": 10.0, "La": 20.0, "Ta": 19.0, "Zr": 51.0}, "how_its_cells_were_made": "The learned potential PET-MAD-S 1.6 cooled 6 melts of about 100 atoms (starting temperature 1900 to 2400 K) at 15 to 19 K/ps, with its pressure corrected to DFT's, to 45% of their starting temperature, and then to 300 K in a few ps. VASP, in r²SCAN at one k-point, without spin, then relaxed each glass's atoms and volume at 0 K. So fast a quench leaves more disorder than a real glass has, and the composition may really crystallise or unmix.", "caution": "Some of these results are doubtful; see the notes after them.", "cell": "Number 5 of 6. One cell's values scatter about the glass's.", "atoms_in_the_cell": {"Cu": 10, "La": 19, "Ta": 19, "Zr": 50}, "structure": {"method": "A learned potential's quench, relaxed in r²SCAN by VASP.", "cubic_cell_side_angstrom": 13.261, "positions_angstrom": {"Cu": [[10.2, 3.49, 2.63], [5.93, 10.72, 12.43], [9.52, 7.69, 8.2], [11.24, 5.83, 5.59], [3.92, 7.04, 11.33], [11.02, 12.0, 8.64], [5.28, 9.03, 10.9], [4.68, 9.81, 8.56], [3.85, 5.69, 0.09], [11.82, 12.55, 1.53]], "La": [[8.4, 7.38, 1.8], [7.37, 10.77, 9.28], [3.97, 4.12, 10.77], [7.86, 4.86, 7.99], [8.04, 4.72, 4.25], [9.41, 2.8, 10.99], [8.06, 10.68, 4.69], [7.31, 2.78, 1.22], [8.83, 0.05, 1.81], [6.28, 1.35, 11.26], [5.56, 12.28, 7.04], [5.66, 12.94, 3.81], [6.67, 5.5, 12.25], [8.39, 1.17, 5.45], [10.38, 9.48, 10.39], [5.08, 2.74, 4.07], [5.5, 2.25, 7.39], [8.72, 0.52, 8.62], [11.35, 12.67, 11.63]], "Ta": [[3.14, 0.86, 12.27], [0.15, 7.65, 1.88], [7.28, 10.42, 1.47], [12.75, 3.85, 3.93], [0.28, 1.57, 11.13], [2.42, 8.44, 0.76], [1.62, 12.26, 10.83], [0.57, 13.14, 3.93], [12.77, 4.88, 1.21], [1.97, 9.01, 7.62], [12.68, 7.66, 10.39], [0.84, 3.49, 9.31], [2.92, 12.87, 2.49], [1.25, 8.84, 4.69], [2.76, 11.26, 4.81], [2.34, 6.75, 6.31], [0.27, 6.36, 4.3], [0.14, 4.81, 6.8], [1.43, 3.22, 12.93]], "Zr": [[11.39, 7.41, 13.05], [0.09, 0.09, 8.59], [2.55, 9.24, 10.59], [4.41, 7.16, 8.56], [11.57, 8.82, 4.08], [8.2, 8.91, 12.43], [10.45, 10.17, 1.17], [4.35, 9.06, 5.87], [5.25, 8.3, 0.36], [4.07, 2.76, 0.92], [12.32, 4.56, 11.41], [10.72, 3.32, 6.0], [2.85, 0.72, 5.64], [4.51, 12.06, 10.54], [3.07, 10.98, 13.1], [12.02, 2.2, 0.53], [5.22, 5.95, 5.69], [8.26, 12.01, 12.47], [1.31, 6.48, 12.31], [0.82, 10.6, 2.35], [12.59, 7.85, 6.95], [11.59, 2.46, 8.64], [10.36, 10.18, 6.84], [7.02, 8.4, 6.92], [2.86, 1.24, 9.25], [5.38, 12.91, 0.63], [0.85, 13.22, 0.47], [1.44, 6.46, 9.11], [2.47, 4.18, 4.75], [1.44, 2.24, 2.51], [5.33, 5.44, 2.37], [6.31, 8.1, 3.73], [2.97, 4.1, 7.58], [11.31, 0.14, 6.25], [4.25, 10.18, 2.57], [11.2, 11.6, 3.95], [9.28, 7.5, 5.45], [11.28, 5.61, 8.57], [0.44, 2.12, 6.22], [2.69, 11.69, 7.96], [0.18, 9.74, 12.52], [3.33, 7.4, 3.44], [9.62, 6.25, 11.02], [13.23, 10.29, 9.1], [10.87, 6.17, 2.91], [9.96, 4.67, 0.28], [2.09, 5.18, 1.96], [7.24, 7.59, 9.84], [0.12, 11.07, 6.06], [11.33, 1.4, 3.49]]}}, "density": {"method": "The volume that VASP's r²SCAN gave after the learned potential's quench.", "known_error": "Against 31 measured amorphous metals it was 3% high on average, and its root-mean-square error in a change was 9%.", "g_per_cm3": 8.03}, "resistivity": {"method": "Calculated by the Kubo–Greenwood formula, in r²SCAN without spin, by our plane-wave PAW DFT code, at 500 eV on a shifted 3×3×3 mesh. The formula's delta function is broadened to a half-width of 0.1 eV at 1/e of its height. The conductivity is averaged over the axes. The structure is VASP's relaxed one, with no thermal motion, so the temperature enters only by the Fermi function. Spin–orbit coupling, localisation beyond the cell, and a real sample's impurities, voids and surfaces are left out.", "known_error": "It narrowly missed our bar on 93 measured amorphous metals with under 40% of Mn, Fe and Co. It was about 10% low on average, and the root-mean-square error of the logarithm was 26% (32% among films), against 53% for one constant. By a split made afterwards, the 71 that are based on transition metals give 21% against 28%, with 83% of clearly different pairs in the right order, where our bar is 85%. All ten that measure over 300 µΩ cm came out at 0.4 to 0.7 of that. Only one of the 93 held nitrogen, and none was a boride or phosphide of an early transition metal.", "cautions": ["Some of these results are doubtful; see the notes after them."], "at_300_k_microohm_cm": 147.0, "at_other_broadenings_microohm_cm": {"0.05 eV": 146.0, "0.2 eV": 145.0, "0.4 eV": 137.0}, "notes_on_the_results": {"cautions": ["In this cell, the program found no broadening at which the conductivity is level at 300 K.", "Among the checked alloys that were calculated at 100 to 200 µΩ cm, one constant did as well as this method (22%), so a small difference from another such alloy may not be real."]}}, "density_of_states": {"method": "Our sums over the same levels, in r²SCAN without spin, by our plane-wave PAW DFT code, each broadened by exp(−x²/s²) with s = 0.15 eV, and counting both spins.", "known_error": "It wasn't checked against measurements. A measured Sommerfeld coefficient is larger than the bare one, by the electrons' coupling to vibrations and spins.", "at_the_fermi_level_per_ev_and_atom": 1.1}, "notes_on_the_results": {"caution": ["Some or all of this alloy's cells have partly unmixed, into domains about as wide as a cell. So the values can depend on the cell's size, and needn't be a uniform glass's."]}, "run_times": ["r²SCAN ground state and Kubo–Greenwood sums in our DFT code (98 atoms): 832 s on 16 vCPUs (AMD EPYC)."]}